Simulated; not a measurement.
{"formula": "Ca2AcBiO6", "space_group": "R3", "property": "spin–orbit splittings at the band edges", "method": {"name": "r²SCAN with spin–orbit coupling", "program": "dft", "known_error": "In our tests on 11 semiconductors with no atom heavier than tellurium, r²SCAN's split-off energies were typically 5% under the measured ones (in Carrier and Wei, arXiv:cond-mat/0403409), while its gaps are usually too narrow, and its spin splittings have had only one test against measurement (Sakano et al., arXiv:1205.3005)."}, "notes": ["The bands, and so the gap, were made self-consistent with spin–orbit coupling, with no atom moved.", "Coordinates of k are in the reciprocal axes of the conventional cell.", "The remaining notes are on the crystal's structure and ground state.", "The gap in r²SCAN is typically 20 to 30% too narrow, by our tests."], "structure": {"cell": {"a": 5.919, "c": 15.51}, "sites": [["Ca", "3a", 0, 0, 0], ["Ca", "3a", 0, 0, 0.4924], ["Bi", "3a", 0, 0, 0.7031], ["Ac", "3a", 0, 0, 0.2196], ["O", "9b", 0.0137, 0.7346, 0.6115], ["O", "9b", 0.0348, 0.3308, 0.7686]], "relaxed_in": "r²SCAN", "starting_structure": "a calculated one from the Alexandria database"}, "values": {"r²SCAN_gap_without_the_coupling_eV": 2.34, "r²SCAN_gap_with_the_coupling_eV": 2.26, "valence_top_at": "near k = (0.4, 0.15, 0.09)", "conduction_bottom_at": "near k = (0.01, 0.01, 0)", "valence_spin_splitting_meV": 120, "conduction_spin_splitting_meV": 3, "conduction_spin_splitting_coefficient_α_eV_Å": 0.14}, "ground_state": {"method": "r²SCAN", "program": "dft", "energy_above_hull_meV_per_atom": 46, "magnetic_order": "none"}, "notes_on_the_results": {"notes": ["Without the coupling, neither edge is a threefold level that lies clear of the other bands, so no split-off energy is given.", "Spins at the valence edge: the band's two branches lie 122 meV apart. The edge is a valley away from the k-points at which time reversal makes them meet, so it has no linear coefficient. Of such points the band comes nearest to the edge at the zone-boundary point k = (0.5, 0, 0.5), 51 meV lower, near which its branches part by 2αk, with α of 0.36 eV Å roughly along [3 −1 2] and 0.12 across it.", "Spins at the conduction edge: the band's two branches lie 3.2 meV apart. The edge lies 0.011 Å⁻¹ from Γ, where time reversal makes them meet, and under 1 meV lower than the band there. Near Γ they part by 2αk, with a linear coefficient α of 0.14 eV Å across [0 0 1] and next to nothing along it. The spins mix Rashba's pattern with a radial one. Their component along any one axis makes up at most 50% of their squared length, with each direction of k weighted by its splitting squared. Rashba's pattern makes up 68% of the spins' squared length, with the same weights."]}, "run_times": {"this_property": ["r²SCAN+SOC single point with band energies (10 atoms, 4×4×4 k-mesh, with a search for the band edges over many further k-points): 2.5 min on 16 vCPUs (Intel Xeon)."]}}